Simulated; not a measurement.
{"formula": "Be2Ge2As3P", "space_group": "C2", "property": "Seebeck coefficient against doping and temperature", "of": {"carriers": "holes"}, "method": {"name": "Boltzmann equation at a constant relaxation time, on r²SCAN's bands with spin–orbit coupling", "program": "The DFT code and BoltzTraP2 26.3.1", "known_error": "In our tests on 18 doped crystals with gaps under 1 eV in r²SCAN, it missed 76 measured coefficients by 24 μV/K in the median, and nine in ten by under 100."}, "notes": ["BoltzTraP2 interpolated the bands from 615 k-points that symmetry leaves distinct, and misses further points near the edges by about 1 meV.", "Each mass is that of one parabolic band with as many holes and the same conductivity or Seebeck coefficient. Those are of the holes alone, and count the undoped crystal's own among them.", "The values without an axis are for grains of all orientations side by side. In so low a symmetry the axes are the conductivity's principal ones, which are found anew at each doping and temperature.", "While one sign of carrier conducts, the coefficient depends on how the relaxation time changes with energy, and not on its length. The second set of values has scattering in proportion to the density of states, which in doped crystals missed measurements by more, nearly always falling short, and sometimes had the wrong sign.", "Doping only moves the Fermi level in the static crystal's bands, which is crude at 10²¹ per cm³. Phonon drag and polarons are left out, and whether the crystal can be so doped or so heated isn't calculated."], "caution": "Some of these results are doubtful; see the notes after them.", "structure": {"cell": {"a": 11.984, "b": 5.35, "c": 5.342, "beta": 116.46}, "sites": [["Be", "4c", 0.1216, 0, 0.8631], ["Ge", "4c", 0.1235, 0.4864, 0.379], ["As", "2a", 0, 0.7696, 0], ["As", "4c", 0.2501, 0.2428, 0.2199], ["P", "2b", 0, 0.2189, 0.5]], "relaxed_in": "r²SCAN", "starting_structure": "a calculated one from the Open Quantum Materials Database"}, "values": {"net_doping_per_cm3": [1e+18, 1e+19, 1e+20, 1e+21], "seebeck_coefficient_microvolt_per_K": {"300 K": [399, 225, 101, 36], "600 K": [542, 349, 181, 69], "900 K": [534, 422, 239, 99]}, "seebeck_coefficient_with_scattering_by_density_of_states_microvolt_per_K": {"300 K": [290, 122, 47, 19], "600 K": [425, 237, 98, 35], "900 K": [432, 313, 148, 52]}, "seebeck_coefficient_by_axis_microvolt_per_K": {"best conducting": {"300 K": [385, 211, 96, 34], "600 K": [527, 335, 171, 65], "900 K": [535, 409, 228, 94]}, "second": {"300 K": [406, 231, 102, 36], "600 K": [544, 351, 180, 69], "900 K": [524, 422, 239, 99]}, "third": {"300 K": [433, 254, 113, 40], "600 K": [570, 376, 200, 76], "900 K": [547, 446, 260, 107]}}, "conductivity_over_relaxation_time_1e18_per_ohm_m_s": {"300 K": [0.082, 0.78, 7.0, 63], "600 K": [0.072, 0.71, 6.8, 62], "900 K": [0.077, 0.68, 6.6, 61]}, "conductivity_over_relaxation_time_by_axis_1e18_per_ohm_m_s": {"best conducting": {"300 K": [0.13, 1.2, 9.4, 72], "600 K": [0.1, 0.98, 8.9, 71], "900 K": [0.099, 0.88, 8.3, 70]}, "second": {"300 K": [0.08, 0.77, 7.2, 63], "600 K": [0.073, 0.72, 7.0, 63], "900 K": [0.079, 0.69, 6.7, 62]}, "third": {"300 K": [0.038, 0.39, 4.5, 53], "600 K": [0.043, 0.44, 4.6, 52], "900 K": [0.053, 0.47, 4.8, 52]}}, "undoped_seebeck_coefficient_microvolt_per_K": {"600 K": 57, "900 K": 56}, "undoped_seebeck_coefficient_with_scattering_by_density_of_states_microvolt_per_K": {"600 K": 87, "900 K": 31}, "undoped_seebeck_coefficient_by_axis_microvolt_per_K": {"best conducting": {"600 K": 110, "900 K": 72}, "second": {"600 K": -15, "900 K": 8}, "third": {"600 K": 75, "900 K": 104}}, "undoped_conductivity_over_relaxation_time_1e18_per_ohm_m_s": {"600 K": 0.0011, "900 K": 0.035}, "undoped_conductivity_over_relaxation_time_by_axis_1e18_per_ohm_m_s": {"best conducting": {"600 K": 0.0013, "900 K": 0.043}, "second": {"600 K": 0.0012, "900 K": 0.038}, "third": {"600 K": 0.00069, "900 K": 0.024}}, "undoped_carriers_of_each_sign_per_cm3": {"600 K": 7700000000000000.0, "900 K": 2.8e+17}, "fermi_level_below_the_valence_band_top_eV": {"300 K": [-0.04, 0.02, 0.13, 0.41], "600 K": [-0.17, -0.04, 0.11, 0.4], "900 K": [-0.32, -0.14, 0.06, 0.38]}, "conductivity_mass_in_electron_masses": {"300 K": [0.34, 0.36, 0.4, 0.45], "600 K": [0.39, 0.39, 0.41, 0.45], "900 K": [0.41, 0.42, 0.43, 0.46]}, "seebeck_mass_in_electron_masses": {"300 K": [0.48, 0.55, 0.79, 1.2], "600 K": [0.73, 0.75, 0.87, 1.2], "900 K": [0.89, 0.9, 0.96, 1.2]}, "highest_power_factor_over_relaxation_time_1e10_W_per_m_K2_s": {"300 K": 8.7, "600 K": 31, "900 K": 60}, "doping_at_that_power_factor_per_cm3": {"300 K": 7e+20, "600 K": 7e+20, "900 K": 9e+20}, "seebeck_coefficient_at_that_power_factor_microvolt_per_K": {"300 K": 44, "600 K": 83, "900 K": 107}, "with_a_coefficient_of_at_least_100_microvolt_per_K": {"highest_power_factor_over_relaxation_time_1e10_W_per_m_K2_s": {"300 K": 7.2, "600 K": 30}, "doping_at_that_power_factor_per_cm3": {"300 K": 1e+20, "600 K": 5e+20}, "seebeck_coefficient_at_that_power_factor_microvolt_per_K": {"300 K": 101, "600 K": 100}}, "gap_of_these_bands_eV": 0.85}, "ground_state": {"method": "r²SCAN", "program": "dft", "energy_above_hull_meV_per_atom": 3, "magnetic_order": "none"}, "notes_on_the_results": {"notes": ["The undoped crystal's own electrons and holes change the coefficient by 10 μV/K or more up to 10¹⁸ per cm³ at 900 K, and the second set's often at heavier doping and lower temperature too. Those values hang on the gap, and on giving electrons and holes the same relaxation time. r²SCAN usually makes a gap too narrow. HSE06 gives these bands a gap of 1.24 eV.", "The bands have a gap of 0.85 eV, against a gap of 0.93 eV without spin–orbit coupling.", "Within 0.3 eV of their top, the valence bands have maxima at Γ (one valley), at Γ (one valley, 0.06 eV lower) and at Γ (one valley, 0.30 eV lower).", "The undoped values hang on the gap, and the coefficient above all on the assumption that electrons and holes have the same relaxation time. At 600 K they hold only for a perfect crystal, since a real one's defects can outnumber so few carriers. At 300 K the gap is too wide for the sums to give them.", "The highest power factor is sought among the dopings of 10¹⁷ to 10²¹ per cm³ that give the coefficient the carriers' own sign, and leave the Fermi level within 0.5 eV of the gap. At 300 and 600 K its coefficient is under 100 μV/K in size, so the carriers' own conduction of heat would leave a poor thermoelectric.", "The remaining notes are on the crystal's structure and ground state.", "At its size, the gap in r²SCAN is typically 20 to 40% too narrow, by our tests, and can be under half the real one."]}, "run_times": {"this_property": ["r²SCAN+SOC single point with band energies, 4 runs (8 atoms, 135 k-points): from 16 s (bands at 51 k-points) to 54 s (bands at 274 k-points) on 16 vCPUs (AMD EPYC), summing to 2.2 min.", "BoltzTraP2, band interpolation and Boltzmann transport (8 atoms, 14 bands, 615 irreducible k-points): 45 s on 4 vCPUs (AMD EPYC).", "BoltzTraP2, band interpolation and search for valleys (8 atoms, 14 bands, 615 irreducible k-points): 41 s on 4 vCPUs (AMD EPYC).", "Together these used 41 vCPU-minutes."]}}